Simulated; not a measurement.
{"series": "Ions by the loss of nacnac from Cu(nacnac)L (L neutral), in the gas", "what_changes": "the ligand L", "about": "These values are gathered from the members' own records, and the series may have further members that aren't given here. A pair of members is compared in the methods that have both. The methods disagree on it if two put it in opposite orders, each by more than any stated margin, and it's otherwise too close to tell if one is within that margin. Signs are counted likewise. A percentage is null where the mean size is within the margin. Agreement between methods doesn't show that they're right.", "quantities": [{"quantity": "the threshold at 0 K of dissociative attachment, with the electron on what is lost, in eV"}, {"quantity": "the threshold at 0 K of dissociative ionisation, in eV", "methods_and_checks": ["A threshold is the least energy that an electron has to bring for the parts at rest, with no barrier or resonance calculated, and a negative one means that the step gives out energy. Single points in PySCF, in a triple-zeta basis with diffuse functions (quadruple zeta for CCSD(T)), on ωB97X-D3(BJ) structures, with a shared spin–orbit shift and, unless the value is vertical, zero-point energy. A member may never have been made. Each ion has the lowest form that any start reached. Other isomers weren't searched for, and may lie lower. The check that follows covers only the members that are marked as within it. On 16 measured thresholds of dissociative ionisation (of halomethanes, three hydrides and three carbonyls), ωB97M-V is off by a mean of 0.25 eV (2.1%), which passes the limit of 3% that was set beforehand, as do its trends."], "members": [{"member": "e⁻ + Cu(nacnac)(C2H4) → Cu(C2H4)⁺ + nacnac + 2 e⁻ (L = C2H4, ethylene)", "note": "In the reference determinant of B2GP-PLYP-D3(BJ), nacnac is a mixture of spins (⟨S²⟩ is 0.94, against 0.75 for a pure doublet), which makes B2GP-PLYP-D3(BJ) less sure.", "ωB97M-V": 10.38, "PBE0-D3(BJ)": 10.52, "r²SCAN-D4": 11.02, "B2GP-PLYP-D3(BJ)": 10.98}, {"member": "e⁻ + Cu(nacnac)(CO) → Cu(CO)⁺ + nacnac + 2 e⁻ (L = CO, carbonyl)", "note": "In the reference determinant of B2GP-PLYP-D3(BJ), nacnac is a mixture of spins (⟨S²⟩ is 0.94, against 0.75 for a pure doublet), which makes B2GP-PLYP-D3(BJ) less sure.", "ωB97M-V": 10.83, "PBE0-D3(BJ)": 11.05, "r²SCAN-D4": 11.66, "B2GP-PLYP-D3(BJ)": 11.52}, {"member": "e⁻ + Cu(nacnac)(N2) → Cu(N2)⁺ (rearranged) + nacnac + 2 e⁻ (L = N2, dinitrogen)", "note": "Cu(N2)⁺ has 1 new Cu–N contact at a bonding distance (1.96 Å). So this value isn't comparable with an intact ion's. In the reference determinant of B2GP-PLYP-D3(BJ), nacnac is a mixture of spins (⟨S²⟩ is 0.94, against 0.75 for a pure doublet), which makes B2GP-PLYP-D3(BJ) less sure.", "ωB97M-V": 10.65, "PBE0-D3(BJ)": 10.9, "r²SCAN-D4": 11.52, "B2GP-PLYP-D3(BJ)": 11.24}, {"member": "e⁻ + Cu(nacnac)(CNMe) → Cu(CNMe)⁺ + nacnac + 2 e⁻ (L = CNMe, methyl isocyanide)", "note": "In the reference determinant of B2GP-PLYP-D3(BJ), nacnac is a mixture of spins (⟨S²⟩ is 0.94, against 0.75 for a pure doublet), which makes B2GP-PLYP-D3(BJ) less sure.", "ωB97M-V": 9.55, "PBE0-D3(BJ)": 9.71, "r²SCAN-D4": 10.22, "B2GP-PLYP-D3(BJ)": 10.12}, {"member": "e⁻ + Cu(nacnac)(PF3) → Cu(PF3)⁺ + nacnac + 2 e⁻ (L = PF3, trifluorophosphine)", "note": "In the reference determinant of B2GP-PLYP-D3(BJ), nacnac is a mixture of spins (⟨S²⟩ is 0.94, against 0.75 for a pure doublet), which makes B2GP-PLYP-D3(BJ) less sure.", "ωB97M-V": 10.79, "PBE0-D3(BJ)": 10.89, "r²SCAN-D4": 11.36, "B2GP-PLYP-D3(BJ)": 11.39}, {"member": "e⁻ + Cu(nacnac)(PH3) → Cu(PH3)⁺ + nacnac + 2 e⁻ (L = PH3, phosphine)", "note": "In the reference determinant of B2GP-PLYP-D3(BJ), nacnac is a mixture of spins (⟨S²⟩ is 0.94, against 0.75 for a pure doublet), which makes B2GP-PLYP-D3(BJ) less sure.", "ωB97M-V": 9.85, "PBE0-D3(BJ)": 9.94, "r²SCAN-D4": 10.38, "B2GP-PLYP-D3(BJ)": 10.36}, {"member": "e⁻ + Cu(nacnac)(NH3) → Cu(NH3)⁺ + nacnac + 2 e⁻ (L = NH3, ammine)", "note": "In the reference determinant of B2GP-PLYP-D3(BJ), nacnac is a mixture of spins (⟨S²⟩ is 0.94, against 0.75 for a pure doublet), which makes B2GP-PLYP-D3(BJ) less sure.", "ωB97M-V": 9.41, "PBE0-D3(BJ)": 9.48, "r²SCAN-D4": 9.84, "B2GP-PLYP-D3(BJ)": 9.81}, {"member": "e⁻ + Cu(nacnac)(NCMe) → Cu(NCMe)⁺ + nacnac + 2 e⁻ (L = NCMe, acetonitrile)", "note": "Cu(nacnac)(NCMe) has 1 further Cu–C contact at a bonding distance (1.99 Å). In the reference determinant of B2GP-PLYP-D3(BJ), nacnac is a mixture of spins (⟨S²⟩ is 0.94, against 0.75 for a pure doublet), which makes B2GP-PLYP-D3(BJ) less sure.", "ωB97M-V": 9.38, "PBE0-D3(BJ)": 9.57, "r²SCAN-D4": 10.17, "B2GP-PLYP-D3(BJ)": 9.98}, {"member": "e⁻ + Cu(nacnac)(OH2) → Cu(OH2)⁺ + nacnac + 2 e⁻ (L = OH2, aqua)", "note": "In the reference determinant of B2GP-PLYP-D3(BJ), nacnac is a mixture of spins (⟨S²⟩ is 0.94, against 0.75 for a pure doublet), which makes B2GP-PLYP-D3(BJ) less sure.", "ωB97M-V": 9.78, "PBE0-D3(BJ)": 9.89, "r²SCAN-D4": 10.3, "B2GP-PLYP-D3(BJ)": 10.16}, {"member": "e⁻ + Cu(nacnac)(SMe2) → Cu(SMe2)⁺ + nacnac + 2 e⁻ (L = SMe2, dimethyl sulfide)", "note": "In the reference determinant of B2GP-PLYP-D3(BJ), nacnac is a mixture of spins (⟨S²⟩ is 0.94, against 0.75 for a pure doublet), which makes B2GP-PLYP-D3(BJ) less sure.", "ωB97M-V": 9.49, "PBE0-D3(BJ)": 9.54, "r²SCAN-D4": 9.9, "B2GP-PLYP-D3(BJ)": 9.94}], "agreement": {"margin": 0.05, "all methods": {"on_each_member's_sign": {"agree": 10, "disagree": 0}, "on_each_pair's_order": {"agree": 38, "disagree": 2, "too_close_to_tell": 5}}, "PBE0-D3(BJ) against ωB97M-V": {"on_each_member's_sign": {"agree": 10, "disagree": 0}, "on_each_pair's_order": {"agree": 40, "disagree": 0, "too_close_to_tell": 5}, "mean_difference": 0.138, "mean_absolute_difference_as_percent_of_the_mean_size": 1.4, "mean_absolute_difference_in_changes_between_members_as_percent_of_their_mean_size": 11.5}, "r²SCAN-D4 against ωB97M-V": {"on_each_member's_sign": {"agree": 10, "disagree": 0}, "on_each_pair's_order": {"agree": 40, "disagree": 2, "too_close_to_tell": 3}, "mean_difference": 0.626, "mean_absolute_difference_as_percent_of_the_mean_size": 6.3, "mean_absolute_difference_in_changes_between_members_as_percent_of_their_mean_size": 28.3}, "B2GP-PLYP-D3(BJ) against ωB97M-V": {"on_each_member's_sign": {"agree": 10, "disagree": 0}, "on_each_pair's_order": {"agree": 41, "disagree": 0, "too_close_to_tell": 4}, "mean_difference": 0.539, "mean_absolute_difference_as_percent_of_the_mean_size": 5.4, "mean_absolute_difference_in_changes_between_members_as_percent_of_their_mean_size": 16.8}}}, {"quantity": "the threshold at 0 K of dissociative attachment, with the electron on what remains, in eV"}]}